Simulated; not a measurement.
{"formula": "SrPt2InGe", "space_group": "P4/nmm", "property": "orbital make-up of the electronic states", "method": {"name": "r²SCAN, with Löwdin's projections of the states", "program": "our DFT code", "known_error": "In our tests on 61 crystals, our DFT code and VASP agreed within 0.05 eV on a centre and 1 point on a share nine times in ten, but another choice of orbitals often changes a share by 10 to 60% of itself, and typically moves a centre by 0.1 eV, or by 0.3 for an early metal's d and 0.7 for a metal's p."}, "notes": ["Our DFT code projects the states on free atoms' orbitals, made orthogonal by Löwdin's method, and our own script averages over energy, so counts and shares are approximate.", "A shell's centre is the mean energy of the middle 80% of its filled states, over all its element's atoms, and its marks are the means around their 10% and 90% points. Its count includes its share of the bonds, so a formally empty shell has one too.", "Energies are from the Fermi level, and states are counted down to −12 eV, or −17 for In 5s, In 5p, Ge 4s and Ge 4p. A shell may have gaps between its marks, so its centre is a mean and needn't be a level. Weight in a distant band can pull a mark far out, and the centre too.", "Densities of states are of both spins, and are converged to about 5%, except beside narrow peaks and in dips. Those at the Fermi level are averaged over about 0.1 eV, so beside a steep edge they take in its tail.", "The rest of the states lies in shells that aren't named, such as most elements' outer s, or in no orbital, as between the atoms. Most metals' empty p shells aren't projected on, so their neighbours' counts and shares take in part of that weight.", "The empty d shell of Sr is projected on for the shares, and not for the counts.", "The d shell of Sr is wide enough to take in part of the neighbours' states, so its weight at the Fermi level can be too high.", "These states are calculated without spin–orbit coupling, which would split In 5p and Pt 5d."], "values": {"filled_shells": {"Pt 5d": {"electrons_per_atom": 9.1, "centre_eV": -3.47, "lower_mark_eV": -5.2, "upper_mark_eV": -2.0}, "In 5s": {"electrons_per_atom": 1.2, "centre_eV": -5.84, "lower_mark_eV": -8.6, "upper_mark_eV": -1.3}, "In 5p": {"electrons_per_atom": 2.2, "centre_eV": -3.3, "lower_mark_eV": -7.1, "upper_mark_eV": -0.4}, "Ge 4s": {"electrons_per_atom": 1.5, "centre_eV": -9.26, "lower_mark_eV": -10.7, "upper_mark_eV": -2.5}, "Ge 4p": {"electrons_per_atom": 3.0, "centre_eV": -3.92, "lower_mark_eV": -6.0, "upper_mark_eV": -0.6}}, "states_at_the_fermi_level_per_eV_per_atom": 0.5, "mean_states_per_eV_per_atom_in_ranges_from_the_fermi_level": {"−1.5 to 0 eV": 0.41, "−0.3 to 0 eV": 0.5, "0 to 0.3 eV": 0.52, "0 to 1.5 eV": 0.41}, "shares_at_the_fermi_level_percent": {"Pt 5d": 26, "In 5p": 24, "Sr 4d": 19, "Ge 4p": 18, "Ge 4s": 2, "In 5s": 2, "the rest": 9}, "states_at_the_fermi_level_per_eV_per_atom_of_its_element": {"Sr 4d": 0.46, "Pt 5d": 0.32, "In 5s": 0.054, "In 5p": 0.6, "Ge 4s": 0.062, "Ge 4p": 0.45}}, "structure": {"origin_choice": 2, "cell": {"a": 4.461, "c": 10.667}, "sites": [["Sr", "2c", 0.25, 0.25, 0.2353], ["Pt", "2a", 0.75, 0.25, 0], ["Pt", "2c", 0.25, 0.25, 0.654], ["In", "2b", 0.75, 0.25, 0.5], ["Ge", "2c", 0.25, 0.25, 0.8852]], "relaxed_in": "r²SCAN", "starting_structure": "a calculated one from the Open Quantum Materials Database"}, "ground_state": {"method": "r²SCAN", "program": "our DFT code", "energy_above_hull_meV_per_atom": 0, "magnetic_order": "none"}, "notes_on_the_results": {"notes": ["Within 1.5 eV of the Fermi level the density of states, per eV and atom and averaged over about 0.1 eV, is highest (0.57) at −0.65 eV. Within 1.5 eV of the Fermi level it is lowest (0.25) at −1.25 eV."]}, "run_times": {"this_property": ["Our DFT code, r²SCAN single point with density of states, 2 runs (10 atoms, 256 k-points, 1,350-point k-mesh for the density of states): 23 to 25 s each on 16 vCPUs (AMD EPYC).", "Of these, the runs added for the analysis of the shells (methods run: r²SCAN) used 6.1 vCPU-minutes.", "Of these, the runs added for the analysis of the Fermi level (methods run: r²SCAN) used 6.7 vCPU-minutes.", "A calculation may also rest on runs that weren't added for it."]}}